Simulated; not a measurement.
{"formula": "InRhF6", "space_group": "R-3", "property": "electronic permittivity and Born charges", "method": {"name": "HSE06 perturbation theory, with the ions held, on the structure from r²SCAN", "program": "dft", "known_error": "In our tests of HSE06 on 19 crystals without moments, the electronic permittivity was typically 2% from the measured one, and at worst 35% too low."}, "notes": ["The indices and the reflectance, at normal incidence, hold well below the gap and above the vibrations, and the polarisability is by Clausius and Mossotti's relation. A single permittivity is a mean over directions, and the single index and the reflectance follow from the mean electronic permittivity. The principal indices are listed lowest first, and the birefringence is their spread.", "Tensors have x along a and y in the plane of a and b, and a Born tensor is that of the atom at its site's listed position, with a row for each direction of the field.", "The structure's stability wasn't tested in HSE06.", "The remaining notes are on the crystal's structure and ground state.", "In our tests on compounds of Rh, Ir, Pd, Pt or Au with oxygen or a halogen, the gap in r²SCAN was typically 30 to 50% narrower than HSE06's, which may itself be too wide."], "values": {"electronic_permittivity": 2.63, "refractive_index": 1.62, "principal_refractive_indices": [1.612, 1.612, 1.645], "birefringence": 0.033, "reflectance_below_the_gap": 0.056, "electronic_polarisability_Å3_per_formula_unit": 8.8, "electronic_permittivity_tensor": [[2.6, 0, 0], [0, 2.6, 0], [0, 0, 2.71]], "born_charges_e": [{"site": "In", "mean": 3.63, "tensor": [[3.51, -0.52, 0], [0.52, 3.51, 0], [0, 0, 3.86]]}, {"site": "Rh", "mean": 2.93, "tensor": [[2.87, 0.35, 0], [-0.35, 2.87, 0], [0, 0, 3.06]]}, {"site": "F", "mean": -1.09, "tensor": [[-1.15, -0.41, 0.61], [-0.46, -0.98, 0.51], [0.61, 0.49, -1.15]]}]}, "structure": {"cell": {"a": 5.056, "c": 14.168}, "sites": [["In", "3a", 0, 0, 0], ["Rh", "3b", 0, 0, 0.5], ["F", "18f", 0.0122, 0.3526, 0.2483]], "relaxed_in": "r²SCAN", "starting_structure": "a calculated one, made by putting other elements into a structure from the Materials Project or the Crystallography Open Database and relaxing it with the learned potential PET-OMat"}, "ground_state": {"method": "r²SCAN", "program": "dft", "energy_above_hull_meV_per_atom": 19, "magnetic_order": "none"}, "run_times": {"this_property": ["HSE06 single point (8 atoms, 50 k-points): 8 s on 16 vCPUs (AMD EPYC).", "HSE06 DFPT permittivity and Born charges with their ground state (8 atoms, 50 k-points, further k-points of its own for the field's response): 29 s on 16 vCPUs (AMD EPYC).", "Together these used 9.9 vCPU-minutes."]}}